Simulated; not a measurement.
{"formula": "Co3B7O13Cl", "space_group": "R3c", "property": "surface energy and band edges", "of": {"face": "(1 1 -2 0)", "terminations": ["half a plane of O, with B (out of B2O2) at 0.31 Å, O at 0.79 Å, half a plane of Co2O2 at 0.93 Å, half a plane of B at 1.14 Å, half a plane of Co2O2 at 1.34 Å, O at 1.48 Å, BO2 (out of B2O2) at 1.93 Å, half a plane of O at 2.27 Å and 4 O at 2.58 Å beneath it as cut", "half a plane of O, with B (out of B2O2) at 0.27 Å, O at 0.61 Å, half a plane of Co2O2 at 0.86 Å, half a plane of B at 1.09 Å, half a plane of Co2O2 at 1.33 Å, O at 1.58 Å, BO2 (out of B2O2) at 1.88 Å, half a plane of O at 2.19 Å and 4 O at 2.54 Å beneath it as cut"]}, "method": {"name": "r²SCAN+U (U = 2.3 eV on Co) on a slab, with HSE06 for the band edges that are marked so", "program": "dft", "known_error": "Magnets with a gap are untested, and on ten faces of other crystals ionisation energies were on average 0.8 eV too low in r²SCAN and 0.4 eV off in HSE06, and up to 1.7 and 1.1 too low. No slab in those tests had a U."}, "notes": ["The cut parts groups that share a corner in the crystal, and leaves the bridging O on only one of them. Such a face may bond again in a way that wasn't found, and lie much lower.", "The slab was started in the crystal's magnetic order, and no other was tried at the face.", "The band edges are the crystal's own, and leave out the face's states in the gap, which either side may hold.", "The moments are sizes, for each element's outermost atoms, however deep those lie. Each is within a sphere whose radius is about 0.4 of its atom's shortest bond, so a change in that bond at the face changes the value by that alone.", "The cut isn't flat, but goes round some atoms.", "The cut breaks 7.7 B–O (1.45 to 1.55 Å), 5.8 Co–O (2.06 to 2.08 Å) and 1.9 Co–Cl (2.52 Å) bonds per nm², for the two new faces together.", "The slab's two sides differ, so its energy and stress are their means, and any pair of numbers is in the order of the terminations.", "The slab is bare and stoichiometric. A learned potential (PET-OMat) chose its cut and starting positions, from which r²SCAN+U relaxed it, with its middle held. A reconstruction may have been missed.", "The remaining notes are on the crystal's structure and ground state.", "In our tests on oxides, the gap in r²SCAN with a U missed measured ones by 0.5 eV on average, and was about as often too wide as too narrow.", "r²SCAN+U can choose the wrong magnetic order, or give one to a crystal that really has none."], "caution": "Some of these results are doubtful; see the notes after them.", "values": {"mean_surface_energy_J_per_m2": 1.11, "ionisation_energy_eV": [6.85, 7.45], "electron_affinity_eV": [3.07, 3.67], "ionisation_energy_hse06_eV": [7.44, 8.07], "electron_affinity_hse06_eV": [2.5, 3.13], "filled_surface_states_above_valence_top_eV": 0.68, "empty_surface_states_below_conduction_bottom_eV": 0.84, "mean_tensile_surface_stress_averaged_over_directions_N_per_m": 0.2, "outer_atoms_move_out_from_slab_middle_A": [{"O": -0.59}, {"O": -0.18}], "moment_within_spheres_of_topmost_atoms_μB": [{"Co": 2.44}, {"Co": 2.44}], "their_moment_within_spheres_in_the_crystal_μB": [{"Co": 2.6}, {"Co": 2.6}]}, "structure": {"cell": {"a": 8.546, "c": 21.026}, "sites": [["Co", "18b", 0.0384, 0.5177, 0], ["B", "6a", 0, 0, 0.1085], ["B", "18b", 0.0037, 0.5017, 0.2564], ["B", "18b", 0.1019, 0.2043, 0.4783], ["O", "6a", 0, 0, 0.4956], ["O", "18b", 0.0002, 0.1601, 0.6115], ["O", "18b", 0.0229, 0.2212, 0.9191], ["O", "18b", 0.0259, 0.4377, 0.6949], ["O", "18b", 0.0709, 0.3759, 0.1372], ["Cl", "6a", 0, 0, 0.2736]], "relaxed_in": "r²SCAN+U (U = 2.3 eV on Co)", "starting_structure": "a calculated one from the Materials Project", "slab": {"atoms": 240, "thickness_A": 21.4, "surface_cell": {"a": 8.57, "b": 12.1, "gamma": 89.8}}}, "ground_state": {"method": "r²SCAN+U", "program": "dft", "energy_above_hull_meV_per_atom": 0, "magnetic_order": "antiferromagnetic"}, "notes_on_the_results": {"notes": ["The face's states suggest that broken B–O bonds are left dangling, and a face that rebonds can have a far lower energy and other band edges.", "In HSE06 the crystal and the slab may have their open shells in different states, so its band edges are less sure.", "In the slab's middle, the orbitals that have a U started from the crystal's own filling. Near its faces they went on from a thinner slab's, which had started from that too. The free atoms were slightly shaken. Some or all of the outer Co ions ended in another filling than the crystal's. The outer ions' other fillings weren't searched, and one may lie lower.", "Another cut of this face, which the learned potential puts about as low or lower, wasn't calculated to the end or failed a check."]}, "run_times": {"this_property": ["The learned potential PET-OMat, first guess at the structure, which DFT may not use (48 atoms): 14 s on 4 vCPUs (Intel Xeon).", "The learned potential PET-OMat, screening and relaxations of candidate slabs, 8 runs: from 10 s (at most 96 atoms) to 17 min (at most 200 atoms, 9 faces) on 16 vCPUs, summing to 38 min.", "r²SCAN+U single point, 21 runs (spin-polarised): from 60 s (48 atoms, 36 k-points) to 97 min (144 atoms, 49 k-points, cell with vacuum) on 16 vCPUs (Intel Xeon), summing to 8.1 h.", "r²SCAN+U single point, 5 runs (spin-polarised, cell with vacuum): from 53 min (240 atoms, 28 k-points) to 4.4 h (240 atoms, 35 k-points) on 32 vCPUs (Intel Xeon), summing to 9.2 h.", "r²SCAN+U relaxation in a fixed cell, 3 runs (spin-polarised): from 2.5 min (48 atoms, 36 k-points, 6 steps) to 41 min (240 atoms, 4 k-points, cell with vacuum, 14 steps) on 16 vCPUs (Intel Xeon), summing to 64 min.", "r²SCAN+U single point with band energies, 2 runs (spin-polarised): 39 s (48 atoms, 16 k-points, bands at 1 k-point) and 22 min (240 atoms, 6 k-points, bands at 17 k-points, cell with vacuum) on 16 vCPUs (Intel Xeon).", "HSE06 single point (48 atoms, 16 k-points, spin-polarised): 6.1 min on 16 vCPUs (Intel Xeon).", "HSE06 single point, with its SCF unconverged (144 atoms, 2 k-points, spin-polarised, cell with vacuum): 44 min on 32 vCPUs (Intel Xeon).", "HSE06 single point (144 atoms, 2 k-points, spin-polarised, cell with vacuum): 9.4 h on 32 vCPUs (Intel Xeon).", "Together these used 784 vCPU-hours.", "These runs were for 7 cuts of its faces together."]}}